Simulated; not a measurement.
{"reaction": "Ge(acac)2 → Ge(acac) + acac", "what": "Loss of acac from bis(acetylacetonato)germanium as a radical, in the gas", "ligands": {"acac": "acetylacetonato"}, "about": "Each species is calculated as one uncharged molecule in vacuum, in its lowest form found, whatever its form in a real solid, liquid or vapour. Molecules are chosen to fill series, and some have never been made.", "series": ["Loss of acac from M(acac)2 as a radical, in the gas", "Loss of X from GeX2 as a radical, in the gas"], "method": {"program": "The DFT code, in Gaussian basis sets, with all electrons and scalar relativity (X2C).", "structures": "Shapes, conformers and spins were searched with the learned potential OrbMol-v2. The lowest few of each spin were then relaxed in PBE0-D3(BJ), which also gave the harmonic vibrations. That used x2c-TZVPPall on C and H, and the energies' basis on other atoms.", "energies": "Single points on those structures, each with a search for lower electronic states, in x2c-TZVPPall (quadruple zeta from K on) with added diffuse functions, and with no counterpoise correction. Open shells are unrestricted, and so is a singlet where that lowers it. Each species has the spin that is lowest in ωB97M-V, which is the main method. ωB97M(2) is a double hybrid.", "CCSD(T)": "On restricted Hartree–Fock orbitals, in x2c-TZVPPall, plus MP2's change on going to x2c-QZVPPall with added diffuse functions. Hf to Hg instead have cc-pwCVTZ-PP and cc-pwCVQZ-PP, with core potentials. The valence is correlated, with any shells just under it, and the rest is frozen. It isn't extrapolated to a complete basis.", "thermal_terms": "An ideal gas at 1 bar, of rigid rotors with PBE0-D3(BJ)'s unscaled harmonic vibrations. The entropy of modes under about 100 cm⁻¹ is damped by Grimme's formula. Only one conformer counts, so entropies and free energies of floppy molecules are rough. All the methods share these terms, and the spin–orbit shift.", "charges_and_bond_orders": "Intrinsic charges and spin populations come from the DFT code's own form of intrinsic atomic orbitals, and bond orders are Wiberg–Mayer indices in similar orbitals.", "spin_orbit_coupling": "Only degenerate radicals' first-order lowering is counted, from their PBE0 orbitals, or for a free atom from the DFT code's built-in PBE atom."}, "check_against_measurements": "This reaction counts as unchecked, as the check had too few cases like it. On 36 measured main-group bond enthalpies (nearly all to H, halogens or alkyls, and none of them to Ga or In), ωB97M-V is off by a mean of 10 kJ/mol (3.1%), and passes the marks that were set beforehand.", "check_of_the_search": "Of 139 random reactions that were searched again, with 2.5 times the effort and other random starts, 0 of 263 species and 2 of 32 saddles came out over 4 kJ/mol lower. The largest fall in a barrier was 41 kJ/mol (13%). The reaction enthalpies moved by a mean of 0.1 kJ/mol (0.04%). That leaves out 1 whose repeat hadn't ended.", "products_less_reactants": {"enthalpy_at_298_K_kJ_per_mol": {"ωB97M-V": 348.6, "PBE0-D3(BJ)": 330.3, "r²SCAN-D4": 333.2, "ωB97M(2)": 351.5, "CCSD(T)": 334.8}, "agreement": "The 5 values agree on its sign. They span 21 kJ/mol, or 6% of ωB97M-V's.", "its_parts_kJ_per_mol": {"ωB97M-V electronic energy": 363.4, "spin–orbit shift": 0.0, "PBE0-D3(BJ) zero-point energy": -14.4, "heating to 298 K": -0.4}, "PBE0-D3(BJ)_entropy_at_298_K_J_per_mol_K": 199, "ωB97M-V_Gibbs_energy_at_1_bar_kJ_per_mol": {"298 K": 289, "500 K": 246, "700 K": 203}, "D3(BJ)_dispersion's_part_of_PBE0's_value_kJ_per_mol": 18.7}, "the_broken_bond_in_PBE0-D3(BJ)": {"ligand": "acac", "binds": "by 2 of its 2 possible donor atoms", "distances_Å": {"Ge–O": [1.951, 2.171]}, "sum_of_those_bonds'_orders": 0.91, "ligand's_intrinsic_charge_e": -0.42, "ligand's_Bader_charge_e": -0.7, "electronic_energy_to_part_the_unrelaxed_fragments_kJ_per_mol": 414, "their_relaxation_afterwards_kJ_per_mol": {"the rest": -8, "the ligand": -61}}, "ceilings_on_the_rate": {"method": "A rough ceiling, as no path was searched: the equilibrium constant, times the rate at which the two products would rejoin if every collision of hard spheres 5 Å across did so, and at most kT/h. A barrier to rejoining, a change of spin or the need to line up makes the real rate lower, perhaps by powers of ten. It's the forward rate alone, in the high-pressure limit, so a small molecule at a reactor's pressure can be far slower, and a surface far faster. The rates aren't checked against measurements, and an error of 10 kJ/mol changes one 8-fold at 300 °C. The methods share their entropies, whose error can be tenfold too, and isn't in the spread.", "200 °C": {"log10_of_the_rate_per_s": {"ωB97M-V": -18.1, "PBE0-D3(BJ)": -16.1, "r²SCAN-D4": -16.4, "ωB97M(2)": -18.4, "CCSD(T)": -16.6}, "spread_across_methods_in_powers_of_ten": 2.3, "in_ωB97M-V": {"set_by": "the products' parting", "ΔH_kJ_per_mol": 347, "log10_of_the_prefactor_of_exp(−ΔH/RT)_per_s": 20.2}}, "300 °C": {"log10_of_the_rate_per_s": {"ωB97M-V": -11.3, "PBE0-D3(BJ)": -9.7, "r²SCAN-D4": -9.9, "ωB97M(2)": -11.6, "CCSD(T)": -10.1}, "spread_across_methods_in_powers_of_ten": 1.9, "in_ωB97M-V": {"set_by": "the products' parting", "ΔH_kJ_per_mol": 346, "log10_of_the_prefactor_of_exp(−ΔH/RT)_per_s": 20.2}}, "400 °C": {"log10_of_the_rate_per_s": {"ωB97M-V": -6.6, "PBE0-D3(BJ)": -5.2, "r²SCAN-D4": -5.4, "ωB97M(2)": -6.8, "CCSD(T)": -5.5}, "spread_across_methods_in_powers_of_ten": 1.6, "in_ωB97M-V": {"set_by": "the products' parting", "ΔH_kJ_per_mol": 345, "log10_of_the_prefactor_of_exp(−ΔH/RT)_per_s": 20.2}}}, "species": [{"species": "Ge(acac)2", "name": "bis(acetylacetonato)germanium", "formula": "C10H14GeO4", "spin": "singlet", "spins_tried": ["singlet", "triplet"], "starts_relaxed": {"by the learned potential": 38, "by DFT, until clearly higher": 4}, "in_PBE0-D3(BJ)": {"bonds_to_the_centre": [{"ligand": "acac", "count": 2, "binds": "by 2 of its 2 possible donor atoms", "distances_Å": {"Ge–O": [1.951, 2.171]}, "sum_of_those_bonds'_orders": 0.91, "ligand's_intrinsic_charge_e": -0.42}], "angles_degrees": {"O–Ge–O": [80, 84, 92, 158]}, "centre's_charge_e": {"intrinsic": 0.84, "Bader": 1.41}, "dipole_moment_D": 4.37, "highest_filled_level_eV": -6.62, "orbital_gap_eV": 5.27, "zero_point_energy_kJ_per_mol": 590.8, "entropy_at_298_K_J_per_mol_K": 565, "strongest_harmonic_infrared_bands_[cm⁻¹,km/mol]": [[1301, 163], [1445, 273], [1574, 862], [1654, 658], [1677, 394]], "atoms_Å": "Ge 0.000 0.000 0.000; C 3.954 0.793 -1.266; C 2.794 -0.074 -0.896; O 1.849 0.549 -0.293; C 2.809 -1.423 -1.197; C 1.829 -2.335 -0.752; C 2.001 -3.794 -1.055; O 0.811 -2.011 -0.098; H 4.749 0.234 -1.757; H 4.347 1.268 -0.365; H 3.605 1.590 -1.926; H 3.665 -1.811 -1.728; H 2.976 -4.024 -1.482; H 1.222 -4.093 -1.761; H 1.847 -4.373 -0.144; C 0.005 -0.329 -4.214; C -0.045 0.397 -2.907; O -0.265 -0.364 -1.898; C 0.127 1.767 -2.865; C -0.056 2.543 -1.702; C 0.059 4.035 -1.796; O -0.326 2.068 -0.575; H 0.803 -1.074 -4.176; H 0.173 0.342 -5.054; H -0.933 -0.868 -4.360; H 0.326 2.279 -3.795; H 0.947 4.348 -1.242; H 0.137 4.388 -2.823; H -0.802 4.495 -1.309"}}, {"species": "Ge(acac)", "name": "(acetylacetonato)germanium", "formula": "C5H7GeO2", "spin": "doublet", "⟨S²⟩_in_ωB97M-V": 0.776, "spins_tried": ["doublet", "quartet"], "starts_relaxed": {"by the learned potential": 50, "by DFT, until clearly higher": 2}, "in_PBE0-D3(BJ)": {"bonds_to_the_centre": [{"ligand": "acac", "count": 1, "binds": "by 2 of its 2 possible donor atoms", "distances_Å": {"Ge–O": [1.793, 1.793]}, "sum_of_those_bonds'_orders": 1.77, "ligand's_intrinsic_charge_e": -0.88}], "angles_degrees": {"O–Ge–O": [99]}, "centre's_charge_e": {"intrinsic": 0.87, "Bader": 1.3}, "centre's_intrinsic_spin_population": -0.01, "dipole_moment_D": 0.17, "highest_filled_level_eV": -4.0, "orbital_gap_eV": 2.0, "zero_point_energy_kJ_per_mol": 290.8, "entropy_at_298_K_J_per_mol_K": 391, "strongest_harmonic_infrared_bands_[cm⁻¹,km/mol]": [[1020, 115], [1318, 160], [1418, 85], [1434, 106], [3017, 121]], "atoms_Å": "Ge 0.000 0.000 0.000; C -2.578 2.876 -1.420; C -1.804 1.613 -1.441; O -1.056 1.415 -0.312; C -1.811 0.701 -2.478; C -1.108 -0.487 -2.543; C -1.149 -1.432 -3.682; O -0.290 -0.896 -1.526; H -3.266 2.901 -0.569; H -1.915 3.741 -1.315; H -3.156 2.993 -2.336; H -2.433 0.942 -3.331; H -0.150 -1.579 -4.108; H -1.503 -2.418 -3.363; H -1.809 -1.066 -4.469"}}, {"species": "acac", "name": "the neutral radical of the acetylacetonato ligand", "formula": "C5H7O2", "smiles": "CC(=O)C=C(C)[O]", "spin": "doublet", "⟨S²⟩_in_ωB97M-V": 0.77}], "run_times": ["search over shapes, conformers and spins, with the learned potential OrbMol-v2, 3 runs (14 to 29 atoms): 49 to 318 s each on 4 vCPUs (AMD EPYC).", "PBE0-D3(BJ) relaxations and vibrations, in the DFT code (29 atoms): 615 s on 16 vCPUs (AMD EPYC).", "single points in four functionals, with PBE0's charges and bond orders, in the DFT code (29 atoms): 193 s on 16 vCPUs (AMD EPYC).", "PBE0-D3(BJ) relaxations and vibrations, in the DFT code (15 atoms): 290 s on 8 vCPUs (AMD EPYC).", "single points in four functionals, with PBE0's charges and bond orders, in the DFT code (15 atoms): 138 s on 8 vCPUs (AMD EPYC).", "PBE0-D3(BJ) relaxations and vibrations, in the DFT code (14 atoms): 62 s on 4 vCPUs (AMD EPYC).", "single points in four functionals, with PBE0's charges and bond orders, in the DFT code (14 atoms): 60 s on 4 vCPUs (AMD EPYC).", "CCSD(T) in a triple-zeta basis, and MP2 in a quadruple-zeta one, in the DFT code (29 atoms): 59 s on one H200.", "CCSD(T) in a triple-zeta basis, and MP2 in a quadruple-zeta one, in the DFT code, in which at least one calculation stopped for want of memory (15 atoms): 220 s on 16 vCPUs (AMD EPYC).", "CCSD(T) in a triple-zeta basis, and MP2 in a quadruple-zeta one, in the DFT code (15 atoms): 862 s on 32 vCPUs (Intel Xeon).", "CCSD(T) in a triple-zeta basis, and MP2 in a quadruple-zeta one, in the DFT code (14 atoms): 330 s on 16 vCPUs (AMD EPYC).", "PBE0-D3(BJ) single points of the two unrelaxed fragments, in the DFT code (15 atoms): 16 s on 8 vCPUs (AMD EPYC)."]}